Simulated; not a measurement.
{"formula": "NaLi3Mg4F12", "space_group": "Im-3", "property": "effective masses", "method": {"name": "r²SCAN without spin–orbit coupling or phonons, as the bare bands' conductivity masses, averaged over each edge's carriers at 300 K", "program": "The DFT code and BoltzTraP2 26.3.1", "known_error": "We have no test on bands as narrow as its holes', whose masses depend strongly on the functional, and whose real carriers often hop as small polarons, while in our tests the electrons' masses of 12 semiconductors were 8% off HSE06's."}, "notes": ["The distance to the next band is the least at one k-point, among the states within 0.1 eV of the edge.", "The remaining notes are on the crystal's structure and ground state.", "The gap of a halide in r²SCAN is typically 25 to 35% too narrow, by our tests."], "values": {"electron_mass_mₑ": 0.61, "electron_density_of_states_mass_mₑ": 0.6, "effective_density_of_conduction_states_at_300_K_per_cm3": 1.2e+19, "conduction_bottom_at": "Γ", "distance_to_the_next_conduction_band_eV": 3.6, "hole_mass_mₑ": 9.8, "hole_density_of_states_mass_mₑ": 16, "effective_density_of_valence_states_at_300_K_per_cm3": 1.6e+21, "valence_top_at": "H", "distance_to_the_next_valence_band_eV": 0.0}, "structure": {"cell": {"a": 7.431}, "sites": [["Na", "2a", 0, 0, 0], ["Li", "6b", 0, 0.5, 0.5], ["Mg", "8c", 0.25, 0.25, 0.25], ["F", "24g", 0, 0.1798, 0.3062]], "relaxed_in": "r²SCAN", "starting_structure": "a calculated one from the Alexandria database"}, "ground_state": {"method": "r²SCAN", "program": "dft", "energy_above_hull_meV_per_atom": 32, "magnetic_order": "none"}, "notes_on_the_results": {"notes": ["Three bands meet at the valence top, to within 5 meV."]}, "run_times": {"this_property": ["r²SCAN single point with band energies, 2 runs (20 atoms, 4×4×4 k-mesh): 16 s (bands at 23 k-points) and 23 s (bands at 44 k-points) on 4 vCPUs (Intel Xeon).", "r²SCAN single point with band energies, 3 runs (20 atoms, 4×4×4 k-mesh): from 10 s (bands at 131 k-points) to 25 s (bands at 320 k-points) on 16 vCPUs (Intel Xeon), summing to 59 s.", "BoltzTraP2, band interpolation and Boltzmann transport (20 atoms, 13 bands, 158 irreducible k-points): 8 s on 4 vCPUs (AMD EPYC).", "Together these used 19 vCPU-minutes."]}}